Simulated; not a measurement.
{"formula": "Ca2V3O8", "space_group": "P6_3", "property": "orbital make-up of the electronic states", "method": {"name": "r²SCAN+U (U = 1 eV on V), with Löwdin's projections of the states", "program": "our DFT code", "known_error": "In our tests on eleven compounds of Cr to Ni, VASP's U, which acts on other orbitals than our DFT code's, gave the d states 1 to 9 points more of the valence edge, in one made the lowest empty state another band's, and moved the d states' centre up by up to 0.4 eV and the anion's p down by up to 0.6 in the five where those were compared, while another choice of orbitals often changes a share by 10 to 60% of itself."}, "notes": ["Our DFT code projects the states on free atoms' orbitals, made orthogonal by Löwdin's method, and our own script averages over energy, so counts and shares are approximate.", "A shell's centre is the mean energy of the middle 80% of its filled states, over all its element's atoms, and its marks are the means around their 10% and 90% points. Its count includes its share of the bonds, so a formally empty shell has one too.", "What a shell has below the lowest energy that is counted, as in the 2s bands of N, O and F, is left out, so its count can be short.", "Energies are from the valence-band top, and states are counted down to −12 eV. A shell may have gaps between its marks, so its centre is a mean and needn't be a level. Weight in a distant band can pull a mark far out, and the centre too.", "The U lowers the filled states of the shell that it acts on and raises the empty ones, so these figures depend on its size.", "The shares of the highest filled and the lowest empty state are means over any states that are degenerate with them. Those within 0.3 eV can differ, since a flatter band nearby can outweigh that state.", "The rest of the states lies in shells that aren't named, such as most elements' outer s, or in no orbital, as between the atoms. Most metals' empty p shells aren't projected on, so their neighbours' counts and shares take in part of that weight.", "The empty d shell of Ca is projected on for the shares, and not for the counts.", "The d shell of Ca is wide enough to take in part of the neighbours' states, so its weight in the filled states can be too high.", "The remaining notes are on the crystal's structure and ground state.", "r²SCAN+U can choose the wrong magnetic order, or give one to a crystal that really has none.", "A U can give moments to a compound with one d electron that really has none, as it does the metal SrVO₃, and VO₂, whose ions really pair."], "caution": "The crystal's structure or ground state is in some doubt; see the notes after the results.", "structure": {"cell": {"a": 5.962, "c": 10.506}, "sites": [["Ca", "2b", "1/3", "2/3", 0], ["Ca", "2b", "1/3", "2/3", 0.4158], ["V", "6c", 0.1484, 0.3265, 0.6904], ["O", "2a", 0, 0, 0.091], ["O", "2b", "1/3", "2/3", 0.7876], ["O", "6c", 0.0429, 0.5347, 0.589], ["O", "6c", 0.137, 0.8284, 0.2832]], "relaxed_in": "r²SCAN+U (U = 1 eV on V)", "starting_structure": "a calculated one from the Alexandria database"}, "values": {"filled_shells": {"V 3d": {"electrons_per_atom": 2.9, "centre_eV": -3.39, "lower_mark_eV": -5.4, "upper_mark_eV": -0.2}, "O 2p": {"electrons_per_atom": 5.0, "centre_eV": -3.45, "lower_mark_eV": -5.2, "upper_mark_eV": -1.7}}, "shares_within_0.3_eV_of_the_valence_band_top_percent": {"V 3d": 72, "O 2p": 25, "Ca 3d": 1, "the rest": 2}, "shares_within_0.3_eV_of_the_conduction_band_bottom_percent": {"V 3d": 81, "O 2p": 16, "Ca 3d": 1, "the rest": 2}, "shares_of_the_highest_filled_state_percent": {"V 3d": 67, "O 2p": 31, "Ca 3d": 1, "the rest": 2}, "shares_of_the_lowest_empty_state_percent": {"V 3d": 87, "O 2p": 10, "Ca 3d": 1, "the rest": 2}}, "ground_state": {"method": "r²SCAN+U", "program": "our DFT code", "energy_above_hull_meV_per_atom": 129, "magnetic_order": "antiferromagnetic"}, "notes_on_the_results": {"notes": ["The remaining notes are on the crystal's structure and ground state.", "Another structure of this formula, one from the Materials Project in space group C2/m, lies 106 meV per atom below the crystal.", "The electrons with a U may settle in several states, and this is the lowest that a search found in this cell."]}, "run_times": {"this_property": ["Our DFT code, r²SCAN+U single point with density of states, 2 runs (52 atoms, 45 k-points, 360-point k-mesh for the density of states, spin-polarised): 16 to 17 min each on 16 vCPUs (AMD EPYC).", "Of these, the runs added for the analysis of the shells (methods run: r²SCAN+U) used 4.4 vCPU-hours.", "Of these, the runs added for the analysis of the band edges (methods run: r²SCAN+U) used 4.3 vCPU-hours.", "A calculation may also rest on runs that weren't added for it."]}}